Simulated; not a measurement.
{"material": "ZrGe₂ on BeTe(001)", "family": "semiconductors under one contact", "design": {"semiconductor": "BeTe", "face": "(001)", "contact": "ZrGe2"}, "name": "ZrGe₂ on BeTe(001)", "semiconductor": "BeTe", "semiconductor_face": "(001)", "contact": "ZrGe2", "contact_structure": "C49", "contact_space_group": "Cmcm", "spin": "none, so any magnetic order is left out", "terminating_element": null, "segregated_element": null, "method": "Periodic cells of alternating semiconductor and contact, each with two interfaces and its own orientation of the contact, which takes the strain. The learned potential PET-MAD chose each cell's endings and arrangement. Our DFT code then relaxed all but the semiconductor's middle in r²SCAN (PAW, 480 eV). A barrier joins r²SCAN's Fermi level to the bulk's HSE06 band edges through the electrostatic potential in that middle, with spin–orbit coupling in the valence edge. It and the interface energy are means of the cell's two interfaces. The interface energy is against the bulk semiconductor and the strained contact, whose strain energy is the learned potential's, at the chemical potentials given, which are in the middle of any range that is left free, and against the pure element for any added atoms. That with no reservoir has each cell at the potentials that favour it least, of those that the two crystals allow. A relaxation has settled once its forces are under 0.12 eV/Å and the next step promises under 0.03 eV, or once they are under 0.35 eV/Å and two steps have gained under 0.03 eV.", "check_against_measurements": {"summary": "The calculated electron barriers were compared with 84 published values, for cleanly laid metals and a few silicides on 16 semiconductors, and their difference between two semiconductors under one contact was 0.42 eV off (root mean square), or 0.38 eV without two partly finished cases. Diamond, SiC, GaN and ZnO were then set aside, as their barriers had been 0.6 to 1.2 eV off in separate checks of changing the contact, and on the other eleven it was 0.30 eV off, against 0.58 eV for predicting none, with barriers that were 0.16 eV too low on average, and nearly 0.4 eV on ZnS, ZnTe and CdTe. The difference between two contacts on one III–V crystal was worse than predicting none, and so was that between two nitrides or other such compounds on Si or Ge. On Ge, counting a later comparison, six of the seven contacts that were calculated under 0.35 eV measure 0.49 to 0.60. The ordered alloys, InAs, GaSb, AlSb, AlP, BP, BAs, BeTe, CdSe, the polar faces of CdS, compound contacts on any of these but Si and Ge, hole barriers, interface energies and the effect of changing the face are unchecked.", "properties": {"electron barrier": {"bar": "missed, with an error in a change of 0.42 eV, against a bar of 0.40 and 1.50 for predicting no change, once two partly finished cases are counted", "least_change_taken_as_resolved": "0.45 eV"}}, "failed": {"a barrier's change between two contacts on one III–V crystal": "an error in a change of 0.22 eV, against a bar of 0.40 and 0.17 for predicting no change", "a barrier's change between two nitrides or other such compounds on Si or Ge": "an error in a change of 0.36 eV, against a bar of 0.40 and 0.26 for predicting no change"}}, "notes": ["every interface is clean and at 0 K; the search lets the outer 3 to 4 Å of each crystal mix, which for a reactive metal can take up most or all of the contact, as that may be only 11 Å thick", "the search is short and can miss the lowest arrangement, and the barriers have no image lowering or band bending", "the k-mesh is shifted to leave out the zone's centre, so states at a band's very edge aren't sampled; a negative barrier means that the Fermi level lies in the band, and its size is rough", "VASP supplied the band edges' small steps from the k-mesh to the true extrema, and the spin–orbit shift"], "caution": "Some of these results are doubtful; see the notes after them.", "electron_barrier_eV": 1.4, "hole_barrier_eV": 1.0, "hse06_band_gap_eV": 2.41, "interface_energy_J_per_m2": 0.21, "interface_energy_with_no_reservoir_J_per_m2": 0.91, "values_are": "means over the cells", "cells_without_a_result": 0, "barrier_standard_error_eV": 0.35, "barrier_standard_error_is": "from these cells' scatter", "chemical_potentials_against_the_elements_eV": {"Be": -0.47, "Te": -0.47, "Zr": -0.94, "Ge": -0.47}, "cells": [{"contact_face": "(010)", "contact_strains_percent": [6.1, 5.0], "area_angstrom2": 64.1, "formula": "Be32Ge40Te36Zr24", "electron_barrier_eV": 1.75, "hole_barrier_eV": 0.66, "interface_energy_J_per_m2": 0.02, "k_mesh": [4, 4, 1], "largest_force_eV_per_angstrom": 0.1, "relaxation_settled": true, "thickest_mixed_layer_angstrom": 0.0, "contact_atoms": 64, "contact_atoms_over_3.6_angstrom_from_the_semiconductors": 48, "structure_from_the_learned_potential": {"lattice_angstrom": [[8.005, 0.0, 0.0], [0.0, 8.005, 0.0], [0.005, 2.004, 44.666]], "species": ["Zr", "Zr", "Zr", "Zr", "Ge", "Ge", "Ge", "Ge", "Ge", "Ge", "Ge", "Ge", "Zr", "Zr", "Zr", "Zr", "Te", "Te", "Te", "Te", "Be", "Be", "Be", "Be", "Te", "Te", "Te", "Te", "Be", "Be", "Be", "Be", "Te", "Te", "Te", "Te", "Be", "Be", "Be", "Be", "Te", "Te", "Te", "Te", "Be", "Be", "Be", "Be", "Te", "Te", "Te", "Te", "Be", "Be", "Be", "Be", "Te", "Te", "Te", "Te", "Be", "Be", "Be", "Be", "Te", "Te", "Te", "Te", "Be", "Be", "Be", "Be", "Te", "Te", "Te", "Te", "Be", "Be", "Be", "Be", "Te", "Te", "Te", "Te", "Zr", "Zr", "Zr", "Zr", "Ge", "Ge", "Ge", "Ge", "Ge", "Ge", "Ge", "Ge", "Zr", "Zr", "Zr", "Zr", "Ge", "Ge", "Ge", "Ge", "Ge", "Ge", "Ge", "Ge", "Zr", "Zr", "Zr", "Zr", "Ge", "Ge", "Ge", "Ge", "Ge", "Ge", "Ge", "Ge", "Zr", "Zr", "Zr", "Zr", "Ge", "Ge", "Ge", "Ge", "Ge", "Ge", "Ge", "Ge"], "cartesian_positions_angstrom": [[1.997, 3.997, -16.517], [5.999, 3.997, -16.517], [5.999, 7.999, -16.517], [1.997, -0.006, -16.517], [4.004, 5.999, -15.789], [4.004, 1.997, -15.789], [8.006, 1.997, -15.789], [0.001, 5.999, -15.789], [6.01, 2.0, -14.058], [2.008, 2.0, -14.058], [2.008, 6.002, -14.058], [6.01, 6.002, -14.058], [4.01, 4.003, -13.581], [4.01, 0.0, -13.581], [8.012, 0.0, -13.581], [8.012, 4.003, -13.581], [8.008, 2.003, -11.315], [4.006, 6.005, -11.315], [4.006, 2.003, -11.315], [8.008, 6.005, -11.315], [6.006, 2.002, -9.908], [6.006, 6.005, -9.909], [2.003, 2.002, -9.909], [2.003, 6.005, -9.908], [6.006, 4.004, -8.497], [6.006, -0.0, -8.496], [2.004, 4.003, -8.498], [2.004, 8.005, -8.496], [4.004, 4.003, -7.076], [8.007, 4.003, -7.076], [8.006, 0.001, -7.074], [4.004, 0.001, -7.075], [4.004, 6.003, -5.664], [4.003, 2.002, -5.663], [0.001, 6.003, -5.664], [0.001, 2.002, -5.663], [6.004, 2.001, -4.245], [6.004, 6.004, -4.245], [2.001, 2.001, -4.245], [2.001, 6.004, -4.245], [6.004, 4.002, -2.83], [6.004, 8.005, -2.83], [2.001, 4.002, -2.83], [2.001, 8.005, -2.83], [0.0, 0.0, -1.415], [0.0, 4.002, -1.415], [4.002, 0.0, -1.415], [4.002, 4.002, -1.415], [0.0, 2.001, 0.0], [0.0, 6.004, 0.0], [4.002, 2.001, 0.0], [4.002, 6.004, 0.0], [2.001, 6.004, 1.415], [2.001, 2.001, 1.415], [6.004, 6.004, 1.415], [6.004, 2.001, 1.415], [2.001, 8.005, 2.83], [2.001, 4.002, 2.83], [6.004, 8.005, 2.83], [6.004, 4.002, 2.83], [4.002, 4.002, 4.245], [4.002, 0.0, 4.245], [8.005, 4.002, 4.245], [8.005, 0.0, 4.245], [4.0, 6.002, 5.662], [4.0, 2.0, 5.662], [0.0, 6.002, 5.662], [0.0, 2.0, 5.662], [6.002, 6.004, 7.074], [1.999, 6.003, 7.076], [1.999, 2.001, 7.076], [6.002, 2.001, 7.074], [6.001, 8.003, 8.494], [1.998, 4.001, 8.496], [6.002, 4.001, 8.493], [1.999, -0.001, 8.496], [4.0, -0.002, 9.908], [8.001, -0.002, 9.908], [8.001, 4.0, 9.908], [4.0, 4.0, 9.907], [3.997, 6.0, 11.317], [8.0, 6.0, 11.318], [8.0, 1.998, 11.318], [3.997, 1.998, 11.317], [5.996, 5.997, 13.588], [5.996, 1.994, 13.588], [1.994, 5.997, 13.588], [1.994, 1.994, 13.588], [3.996, 7.999, 14.055], [7.998, 7.999, 14.055], [7.998, 3.997, 14.055], [3.996, 3.997, 14.055], [6.001, 7.999, 15.802], [6.001, 3.997, 15.802], [1.999, 3.997, 15.802], [1.999, 7.999, 15.802], [7.998, 5.997, 16.513], [3.996, 5.997, 16.513], [7.998, 1.994, 16.513], [3.996, 1.994, 16.513], [5.998, 1.996, 18.648], [5.998, 5.998, 18.648], [1.995, 1.996, 18.648], [1.995, 5.998, 18.648], [4.001, 3.999, 18.669], [4.001, 8.002, 18.669], [8.004, 3.999, 18.669], [8.004, 8.002, 18.669], [5.998, 3.997, 20.819], [5.998, 8.0, 20.819], [1.995, 3.997, 20.819], [1.995, 8.0, 20.819], [4.001, 1.996, 21.492], [4.001, 5.999, 21.492], [8.004, 1.996, 21.492], [8.004, 5.999, 21.492], [6.006, 1.998, 23.177], [6.006, 6.001, 23.177], [2.004, 1.998, 23.177], [2.004, 6.001, 23.177], [4.003, 8.002, 23.85], [4.003, 3.999, 23.85], [8.005, 8.002, 23.85], [8.005, 3.999, 23.85], [6.005, 8.003, 26.002], [6.005, 4.001, 26.002], [2.002, 8.003, 26.002], [2.002, 4.001, 26.002], [4.007, 2.0, 26.016], [4.007, 6.003, 26.016], [8.009, 2.0, 26.016], [8.009, 6.003, 26.016]]}, "structure_relaxed_in_r2scan": {"lattice_angstrom": [[8.005, 0.0, 0.0], [0.0, 8.005, 0.0], [-0.003, 2.001, 44.643]], "species": ["Zr", "Zr", "Zr", "Zr", "Ge", "Ge", "Ge", "Ge", "Ge", "Ge", "Ge", "Ge", "Zr", "Zr", "Zr", "Zr", "Te", "Te", "Te", "Te", "Be", "Be", "Be", "Be", "Te", "Te", "Te", "Te", "Be", "Be", "Be", "Be", "Te", "Te", "Te", "Te", "Be", "Be", "Be", "Be", "Te", "Te", "Te", "Te", "Be", "Be", "Be", "Be", "Te", "Te", "Te", "Te", "Be", "Be", "Be", "Be", "Te", "Te", "Te", "Te", "Be", "Be", "Be", "Be", "Te", "Te", "Te", "Te", "Be", "Be", "Be", "Be", "Te", "Te", "Te", "Te", "Be", "Be", "Be", "Be", "Te", "Te", "Te", "Te", "Zr", "Zr", "Zr", "Zr", "Ge", "Ge", "Ge", "Ge", "Ge", "Ge", "Ge", "Ge", "Zr", "Zr", "Zr", "Zr", "Ge", "Ge", "Ge", "Ge", "Ge", "Ge", "Ge", "Ge", "Zr", "Zr", "Zr", "Zr", "Ge", "Ge", "Ge", "Ge", "Ge", "Ge", "Ge", "Ge", "Zr", "Zr", "Zr", "Zr", "Ge", "Ge", "Ge", "Ge", "Ge", "Ge", "Ge", "Ge"], "cartesian_positions_angstrom": [[2.002, 4.0, -16.537], [6.004, 4.0, -16.537], [6.004, 8.003, -16.537], [2.002, -0.002, -16.537], [4.004, 6.002, -15.871], [4.004, 1.999, -15.872], [8.007, 1.999, -15.872], [0.002, 6.002, -15.871], [6.008, 1.999, -14.059], [2.006, 1.999, -14.059], [2.006, 6.002, -14.059], [6.008, 6.002, -14.059], [4.008, 4.001, -13.574], [4.008, -0.002, -13.574], [8.011, -0.002, -13.574], [8.011, 4.001, -13.574], [8.008, 2.0, -11.304], [4.006, 6.002, -11.304], [4.006, 2.0, -11.304], [8.009, 6.002, -11.304], [6.007, 2.001, -9.901], [6.007, 6.003, -9.902], [2.005, 2.001, -9.902], [2.005, 6.003, -9.901], [6.006, 4.002, -8.488], [6.006, -0.001, -8.489], [2.003, 4.002, -8.488], [2.003, 8.004, -8.488], [4.004, 4.002, -7.073], [8.007, 4.002, -7.073], [8.007, -0.0, -7.074], [4.004, -0.0, -7.074], [4.003, 6.004, -5.66], [4.003, 2.001, -5.66], [0.0, 6.004, -5.66], [0.0, 2.001, -5.66], [6.004, 2.001, -4.245], [6.004, 6.004, -4.245], [2.001, 2.001, -4.245], [2.001, 6.004, -4.245], [6.004, 4.002, -2.83], [6.004, 8.005, -2.83], [2.001, 4.002, -2.83], [2.001, 8.005, -2.83], [0.0, 0.0, -1.415], [0.0, 4.002, -1.415], [4.002, 0.0, -1.415], [4.002, 4.002, -1.415], [0.0, 2.001, 0.0], [0.0, 6.004, 0.0], [4.002, 2.001, 0.0], [4.002, 6.004, 0.0], [2.001, 6.004, 1.415], [2.001, 2.001, 1.415], [6.004, 6.004, 1.415], [6.004, 2.001, 1.415], [2.001, 8.005, 2.83], [2.001, 4.002, 2.83], [6.004, 8.005, 2.83], [6.004, 4.002, 2.83], [4.002, 4.002, 4.245], [4.002, 0.0, 4.245], [8.005, 4.002, 4.245], [8.005, 0.0, 4.245], [4.002, 6.003, 5.664], [4.002, 2.001, 5.663], [-0.002, 6.003, 5.664], [-0.002, 2.001, 5.664], [6.002, 6.003, 7.082], [2.0, 6.003, 7.081], [2.0, 2.001, 7.081], [6.002, 2.001, 7.082], [6.002, 8.004, 8.502], [1.999, 4.002, 8.501], [6.002, 4.002, 8.502], [1.999, -0.0, 8.5], [4.0, -0.002, 9.918], [8.003, -0.002, 9.918], [8.003, 4.001, 9.919], [4.0, 4.001, 9.918], [3.999, 6.001, 11.319], [8.001, 6.002, 11.319], [8.001, 1.999, 11.319], [3.999, 1.999, 11.319], [5.999, 5.999, 13.584], [5.999, 1.997, 13.584], [1.997, 5.999, 13.584], [1.997, 1.997, 13.584], [3.998, 8.001, 14.047], [8.001, 8.001, 14.047], [8.001, 3.998, 14.047], [3.998, 3.998, 14.047], [6.001, 8.001, 15.848], [6.001, 3.998, 15.848], [1.999, 3.998, 15.848], [1.999, 8.001, 15.848], [8.003, 5.999, 16.512], [4.001, 5.999, 16.512], [8.003, 1.997, 16.512], [4.001, 1.997, 16.512], [6.002, 1.997, 18.672], [6.002, 6.0, 18.672], [1.999, 1.997, 18.672], [1.999, 6.0, 18.672], [4.001, 3.999, 18.681], [4.001, 8.002, 18.681], [8.003, 3.999, 18.681], [8.003, 8.002, 18.681], [6.002, 3.999, 20.816], [6.002, 8.001, 20.816], [2.0, 3.999, 20.816], [2.0, 8.001, 20.816], [4.001, 1.997, 21.434], [4.001, 6.0, 21.434], [8.003, 1.997, 21.434], [8.003, 6.0, 21.434], [6.001, 1.999, 23.225], [6.001, 6.002, 23.225], [1.998, 1.999, 23.225], [1.998, 6.002, 23.225], [4.0, 8.003, 23.816], [4.0, 4.0, 23.816], [8.003, 8.003, 23.816], [8.003, 4.0, 23.816], [6.003, 8.003, 25.971], [6.003, 4.0, 25.971], [2.001, 8.003, 25.971], [2.001, 4.0, 25.971], [4.002, 2.0, 25.972], [4.002, 6.002, 25.972], [8.004, 2.0, 25.972], [8.004, 6.002, 25.972]]}}, {"contact_face": "(110)", "contact_strains_percent": [6.1, 1.9], "area_angstrom2": 64.1, "formula": "Be32Ge24Te36Zr16", "electron_barrier_eV": 1.06, "hole_barrier_eV": 1.35, "interface_energy_J_per_m2": 0.39, "k_mesh": [4, 4, 1], "largest_force_eV_per_angstrom": 0.079, "relaxation_settled": true, "thickest_mixed_layer_angstrom": 0.0, "contact_atoms": 40, "contact_atoms_over_3.6_angstrom_from_the_semiconductors": 28, "structure_from_the_learned_potential": {"lattice_angstrom": [[8.005, 0.0, 0.0], [0.0, 8.005, 0.0], [2.002, 3.096, 37.14]], "species": ["Ge", "Ge", "Ge", "Ge", "Ge", "Ge", "Ge", "Ge", "Zr", "Zr", "Zr", "Zr", "Te", "Te", "Te", "Te", "Be", "Be", "Be", "Be", "Te", "Te", "Te", "Te", "Be", "Be", "Be", "Be", "Te", "Te", "Te", "Te", "Be", "Be", "Be", "Be", "Te", "Te", "Te", "Te", "Be", "Be", "Be", "Be", "Te", "Te", "Te", "Te", "Be", "Be", "Be", "Be", "Te", "Te", "Te", "Te", "Be", "Be", "Be", "Be", "Te", "Te", "Te", "Te", "Be", "Be", "Be", "Be", "Te", "Te", "Te", "Te", "Be", "Be", "Be", "Be", "Te", "Te", "Te", "Te", "Zr", "Zr", "Zr", "Zr", "Ge", "Ge", "Ge", "Ge", "Ge", "Ge", "Ge", "Ge", "Zr", "Zr", "Zr", "Zr", "Ge", "Ge", "Ge", "Ge", "Ge", "Ge", "Ge", "Ge", "Zr", "Zr", "Zr", "Zr"], "cartesian_positions_angstrom": [[4.004, 1.406, -15.793], [0.002, 1.406, -15.793], [6.006, 6.339, -14.986], [2.004, 6.339, -14.986], [0.006, 4.623, -14.707], [4.008, 4.623, -14.707], [6.01, 1.731, -14.104], [2.008, 1.731, -14.104], [4.01, 7.69, -13.633], [0.007, 7.69, -13.633], [6.014, 4.263, -12.814], [2.011, 4.263, -12.814], [8.006, 2.051, -11.524], [4.004, 2.051, -11.524], [8.008, 6.012, -11.241], [4.006, 6.012, -11.241], [2.002, 2.066, -9.996], [6.004, 2.066, -9.996], [2.003, 5.945, -9.772], [6.006, 5.945, -9.772], [2.004, 0.044, -8.552], [6.006, 0.044, -8.552], [2.004, 3.954, -8.45], [6.006, 3.954, -8.45], [4.004, 0.02, -7.104], [8.006, 0.02, -7.104], [4.004, 3.986, -7.03], [8.006, 3.986, -7.029], [4.004, 6.017, -5.687], [4.003, 1.987, -5.658], [0.001, 6.017, -5.687], [0.001, 1.987, -5.658], [6.004, 2.001, -4.245], [6.004, 6.004, -4.245], [2.001, 2.001, -4.245], [2.001, 6.004, -4.245], [6.004, 4.002, -2.83], [6.004, 8.005, -2.83], [2.001, 4.002, -2.83], [2.001, 8.005, -2.83], [0.0, 0.0, -1.415], [0.0, 4.002, -1.415], [4.002, 0.0, -1.415], [4.002, 4.002, -1.415], [0.0, 2.001, 0.0], [0.0, 6.004, 0.0], [4.002, 2.001, 0.0], [4.002, 6.004, 0.0], [2.001, 6.004, 1.415], [2.001, 2.001, 1.415], [6.004, 6.004, 1.415], [6.004, 2.001, 1.415], [2.001, 8.005, 2.83], [2.001, 4.002, 2.83], [6.004, 8.005, 2.83], [6.004, 4.002, 2.83], [4.002, 4.002, 4.245], [4.002, 0.0, 4.245], [8.005, 4.002, 4.245], [8.005, 0.0, 4.245], [4.001, 5.981, 5.676], [4.001, 2.021, 5.666], [-0.001, 5.981, 5.676], [-0.001, 2.021, 5.665], [1.999, 2.029, 7.061], [6.001, 2.029, 7.06], [6.002, 5.972, 7.077], [2.0, 5.972, 7.077], [2.0, 0.006, 8.406], [6.003, 0.006, 8.406], [6.0, 3.989, 8.597], [1.998, 3.989, 8.598], [-0.002, 0.104, 9.766], [4.0, 0.104, 9.766], [3.998, 3.962, 10.004], [8.0, 3.962, 10.004], [0.002, 6.189, 11.32], [4.004, 6.189, 11.32], [4.004, 1.855, 11.432], [0.002, 1.855, 11.432], [6.007, 0.046, 12.875], [2.004, 0.046, 12.875], [0.001, 4.83, 13.867], [4.003, 4.83, 13.867], [2.003, 2.696, 14.142], [6.006, 2.696, 14.142], [4.004, 7.822, 14.809], [0.002, 7.822, 14.809], [2.003, 6.103, 15.2], [6.005, 6.103, 15.2], [4.008, 3.005, 15.887], [0.005, 3.005, 15.887], [6.004, 0.916, 16.496], [2.002, 0.916, 16.496], [4.004, 5.7, 17.214], [0.002, 5.7, 17.214], [6.005, 3.55, 17.77], [2.003, 3.55, 17.77], [4.005, 0.614, 18.484], [0.003, 0.614, 18.484], [6.008, 6.933, 18.789], [2.005, 6.933, 18.789], [4.009, 3.956, 19.496], [0.006, 3.956, 19.496], [6.007, 1.817, 20.095], [2.004, 1.817, 20.095], [4.006, 6.617, 20.754], [0.003, 6.617, 20.754]]}, "structure_relaxed_in_r2scan": {"lattice_angstrom": [[8.005, 0.0, 0.0], [0.0, 8.005, 0.0], [2.001, 3.116, 37.212]], "species": ["Ge", "Ge", "Ge", "Ge", "Ge", "Ge", "Ge", "Ge", "Zr", "Zr", "Zr", "Zr", "Te", "Te", "Te", "Te", "Be", "Be", "Be", "Be", "Te", "Te", "Te", "Te", "Be", "Be", "Be", "Be", "Te", "Te", "Te", "Te", "Be", "Be", "Be", "Be", "Te", "Te", "Te", "Te", "Be", "Be", "Be", "Be", "Te", "Te", "Te", "Te", "Be", "Be", "Be", "Be", "Te", "Te", "Te", "Te", "Be", "Be", "Be", "Be", "Te", "Te", "Te", "Te", "Be", "Be", "Be", "Be", "Te", "Te", "Te", "Te", "Be", "Be", "Be", "Be", "Te", "Te", "Te", "Te", "Zr", "Zr", "Zr", "Zr", "Ge", "Ge", "Ge", "Ge", "Ge", "Ge", "Ge", "Ge", "Zr", "Zr", "Zr", "Zr", "Ge", "Ge", "Ge", "Ge", "Ge", "Ge", "Ge", "Ge", "Zr", "Zr", "Zr", "Zr"], "cartesian_positions_angstrom": [[4.008, 1.406, -15.804], [0.005, 1.406, -15.804], [6.011, 6.408, -15.068], [2.009, 6.408, -15.068], [0.005, 4.628, -14.764], [4.008, 4.628, -14.764], [6.009, 1.718, -14.105], [2.007, 1.718, -14.105], [4.01, 7.654, -13.648], [0.008, 7.654, -13.648], [6.009, 4.247, -12.88], [2.007, 4.247, -12.88], [8.008, 2.042, -11.493], [4.006, 2.042, -11.493], [8.009, 5.994, -11.233], [4.006, 5.994, -11.233], [2.005, 2.068, -10.005], [6.007, 2.068, -10.005], [2.005, 5.959, -9.792], [6.007, 5.959, -9.792], [2.003, 0.045, -8.534], [6.005, 0.045, -8.534], [2.004, 3.968, -8.44], [6.006, 3.968, -8.44], [4.004, 0.019, -7.108], [8.006, 0.019, -7.108], [4.005, 3.989, -7.041], [8.007, 3.989, -7.04], [4.003, 6.018, -5.669], [4.003, 1.991, -5.644], [0.0, 6.018, -5.669], [0.0, 1.991, -5.644], [6.004, 2.001, -4.245], [6.004, 6.004, -4.245], [2.001, 2.001, -4.245], [2.001, 6.004, -4.245], [6.004, 4.002, -2.83], [6.004, 8.005, -2.83], [2.001, 4.002, -2.83], [2.001, 8.005, -2.83], [0.0, 0.0, -1.415], [0.0, 4.002, -1.415], [4.002, 0.0, -1.415], [4.002, 4.002, -1.415], [0.0, 2.001, 0.0], [0.0, 6.004, 0.0], [4.002, 2.001, 0.0], [4.002, 6.004, 0.0], [2.001, 6.004, 1.415], [2.001, 2.001, 1.415], [6.004, 6.004, 1.415], [6.004, 2.001, 1.415], [2.001, 8.005, 2.83], [2.001, 4.002, 2.83], [6.004, 8.005, 2.83], [6.004, 4.002, 2.83], [4.002, 4.002, 4.245], [4.002, 0.0, 4.245], [8.005, 4.002, 4.245], [8.005, 0.0, 4.245], [4.003, 5.973, 5.656], [4.003, 2.021, 5.652], [0.0, 5.973, 5.656], [0.0, 2.021, 5.652], [2.001, 2.023, 7.066], [6.004, 2.023, 7.066], [6.004, 5.946, 7.073], [2.001, 5.946, 7.073], [2.004, -0.02, 8.366], [6.006, -0.02, 8.366], [6.002, 3.974, 8.598], [2.0, 3.974, 8.598], [0.003, 0.049, 9.737], [4.006, 0.049, 9.737], [4.001, 3.944, 10.061], [8.004, 3.944, 10.061], [0.003, 6.172, 11.313], [4.005, 6.172, 11.313], [4.006, 1.78, 11.37], [0.004, 1.78, 11.37], [6.008, 0.07, 12.942], [2.006, 0.07, 12.942], [0.006, 4.908, 13.904], [4.008, 4.908, 13.904], [2.007, 2.751, 14.108], [6.009, 2.751, 14.108], [4.007, 7.84, 14.854], [0.005, 7.84, 14.854], [2.007, 6.112, 15.257], [6.01, 6.112, 15.257], [4.007, 3.034, 15.878], [0.005, 3.034, 15.878], [6.009, 0.965, 16.474], [2.007, 0.965, 16.474], [4.009, 5.742, 17.254], [0.007, 5.742, 17.254], [6.009, 3.57, 17.798], [2.007, 3.57, 17.798], [4.008, 0.637, 18.467], [0.006, 0.637, 18.467], [6.009, 6.949, 18.852], [2.007, 6.949, 18.852], [4.008, 3.983, 19.518], [0.006, 3.983, 19.518], [6.01, 1.836, 20.11], [2.007, 1.836, 20.11], [4.008, 6.626, 20.802], [0.006, 6.626, 20.802]]}}], "notes_on_the_results": {"notes": ["in cells 1 and 2 the two interfaces together are rich in the semiconductor's anions, as the search could choose among a face's endings and add atoms; a real contact with fewer to draw on could have another barrier", "the search could add or remove atoms at the chemical potentials given, as if from a reservoir, and the interface energy includes what that gained; had the two crystals been their only source, with pure elements left over, the same cells would give 0.91 J/m², or less if those elements reacted in turn"]}, "run_times": ["structure search with the learned potential PET-MAD, 4 runs (108 to 167 atoms): 685 to 946 s each on 16 vCPUs (AMD EPYC).", "r²SCAN relaxation in our DFT code, 2 runs (108 to 132 atoms): 115 s each on 16 vCPUs (AMD EPYC, Intel Xeon).", "r²SCAN single point in our DFT code (132 atoms): 891 s on 16 vCPUs (AMD EPYC).", "r²SCAN single point in our DFT code (108 atoms): 118 s on 16 vCPUs (AMD EPYC)."]}